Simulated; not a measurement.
{"formula": "Ba2AuN", "space_group": "R-3m", "property": "Seebeck coefficient against doping and temperature", "of": {"carriers": "holes"}, "method": {"name": "Boltzmann equation at a constant relaxation time, on r²SCAN's bands with spin–orbit coupling and without rVV10", "program": "The DFT code and BoltzTraP2 26.3.1", "known_error": "In our tests on 18 doped crystals with gaps under 1 eV in r²SCAN, it missed 76 measured coefficients by 24 μV/K in the median, and nine in ten by under 100."}, "notes": ["BoltzTraP2 interpolated the bands from 409 k-points that symmetry leaves distinct, and misses further points near the edges by about 1 meV.", "Each mass is that of one parabolic band with as many holes and the same conductivity or Seebeck coefficient. Those are of the holes alone, and count the undoped crystal's own among them.", "The values without an axis are for grains of all orientations side by side.", "While one sign of carrier conducts, the coefficient depends on how the relaxation time changes with energy, and not on its length. The second set of values has scattering in proportion to the density of states, which in doped crystals missed measurements by more, nearly always falling short, and sometimes had the wrong sign.", "The highest power factor is sought among the dopings of 10¹⁷ to 10²¹ per cm³ that give the coefficient the carriers' own sign, and leave the Fermi level within 0.5 eV of the gap.", "Doping only moves the Fermi level in the static crystal's bands, which is crude at 10²¹ per cm³. Phonon drag and polarons are left out, and whether the crystal can be so doped or so heated isn't calculated."], "caution": "Some of these results are doubtful; see the notes after them.", "values": {"net_doping_per_cm3": [1e+18, 1e+19, 1e+20, 1e+21], "seebeck_coefficient_microvolt_per_K": {"300 K": [660, 462, 270, 101], "600 K": [544, 538, 343, 151], "900 K": [-134, 255, 373, 182]}, "seebeck_coefficient_with_scattering_by_density_of_states_microvolt_per_K": {"300 K": [570, 374, 192, 70], "600 K": [-245, 457, 293, 119], "900 K": [-370, -306, 280, 150]}, "seebeck_coefficient_by_axis_microvolt_per_K": {"a": {"300 K": [662, 464, 272, 102], "600 K": [518, 539, 344, 152], "900 K": [-171, 219, 374, 184]}, "c": {"300 K": [657, 459, 267, 100], "600 K": [590, 537, 342, 150], "900 K": [-46, 323, 371, 178]}}, "conductivity_over_relaxation_time_1e18_per_ohm_m_s": {"300 K": [0.046, 0.46, 4.5, 38], "600 K": [0.044, 0.36, 3.6, 32], "900 K": [0.45, 0.46, 2.9, 26]}, "conductivity_over_relaxation_time_by_axis_1e18_per_ohm_m_s": {"a": {"300 K": [0.043, 0.43, 4.2, 36], "600 K": [0.042, 0.34, 3.4, 30], "900 K": [0.47, 0.46, 2.7, 25]}, "c": {"300 K": [0.053, 0.53, 5.1, 43], "600 K": [0.048, 0.41, 4.0, 35], "900 K": [0.4, 0.47, 3.2, 29]}}, "undoped_seebeck_coefficient_microvolt_per_K": {"600 K": -225, "900 K": -177}, "undoped_seebeck_coefficient_with_scattering_by_density_of_states_microvolt_per_K": {"600 K": -545, "900 K": -367}, "undoped_seebeck_coefficient_by_axis_microvolt_per_K": {"a": {"600 K": -271, "900 K": -211}, "c": {"600 K": -120, "900 K": -96}}, "undoped_conductivity_over_relaxation_time_1e18_per_ohm_m_s": {"600 K": 0.033, "900 K": 0.47}, "undoped_conductivity_over_relaxation_time_by_axis_1e18_per_ohm_m_s": {"a": {"600 K": 0.034, "900 K": 0.5}, "c": {"600 K": 0.029, "900 K": 0.41}}, "undoped_carriers_of_each_sign_per_cm3": {"600 K": 2.5e+17, "900 K": 4.2e+18}, "fermi_level_below_the_valence_band_top_eV": {"300 K": [-0.13, -0.07, 0.0, 0.09], "600 K": [-0.32, -0.2, -0.08, 0.06], "900 K": [-0.42, -0.35, -0.18, 0.02]}, "conductivity_mass_in_electron_masses": {"300 K": [0.61, 0.61, 0.63, 0.74], "600 K": [0.78, 0.78, 0.79, 0.89], "900 K": [0.97, 0.98, 0.99, 1.1]}, "seebeck_mass_in_electron_masses": {"300 K": [3.6, 3.6, 3.7, 3.6], "600 K": [3.4, 3.4, 3.3, 3.1], "900 K": [3.0, 3.0, 2.9, 2.7]}, "highest_power_factor_over_relaxation_time_1e10_W_per_m_K2_s": {"300 K": 46, "600 K": 75, "900 K": 86}, "doping_at_that_power_factor_per_cm3": {"300 K": 4e+20, "600 K": 7e+20, "900 K": 9e+20}, "seebeck_coefficient_at_that_power_factor_microvolt_per_K": {"300 K": 157, "600 K": 179, "900 K": 188}, "gap_of_these_bands_eV": 0.66}, "structure": {"cell": {"a": 4.027, "c": 23.524}, "sites": [["Ba", "6c", 0, 0, 0.23], ["Au", "3a", 0, 0, 0], ["N", "3b", 0, 0, 0.5]], "relaxed_in": "r²SCAN+rVV10", "starting_structure": "a calculated one from the Alexandria database"}, "ground_state": {"method": "r²SCAN+rVV10", "program": "dft", "energy_above_hull_meV_per_atom": 39, "magnetic_order": "none"}, "notes_on_the_results": {"notes": ["The undoped crystal's own electrons and holes change the coefficient by 10 μV/K or more up to 10¹⁸ per cm³ at 600 K and up to 10¹⁹ at 900 K, and the second set's often at heavier doping and lower temperature too. Those values, of which some even have their sign reversed, hang on the gap, and on giving electrons and holes the same relaxation time. r²SCAN usually makes a gap too narrow. HSE06 gives these bands a gap of 0.93 eV.", "The bands have a gap of 0.66 eV, against a gap of 0.71 eV without spin–orbit coupling.", "Within 0.3 eV of their top, the valence bands have maxima at a point near k = (0.27, 0.27, 1.5) (6 valleys) and at the zone-boundary point k = (0.5, 0, 0.5) (3 valleys, 0.01 eV lower). Here k is in the reciprocal axes of the conventional cell. Valleys with a barrier of under 15 meV between them count as one.", "The undoped values hang on the gap, and the coefficient above all on the assumption that electrons and holes have the same relaxation time. At 300 K the gap is too wide for the sums to give them.", "The remaining notes are on the crystal's structure and ground state.", "At its size, the gap in r²SCAN+rVV10 is typically 20 to 40% too narrow, by our tests, and can be under half the real one."]}, "run_times": {"this_property": ["r²SCAN single point, 2 runs (4 atoms): 8 s (100 k-points) and 9 s (392 k-points) on 4 vCPUs (AMD EPYC).", "r²SCAN single point with band energies, 3 runs (4 atoms, 242 k-points): from 7 s (bands at 19 k-points) to 14 s (bands at 150 k-points) on 4 vCPUs (AMD EPYC), summing to 30 s.", "r²SCAN+SOC single point with band energies, 2 runs (4 atoms, 196 k-points): 20 s (bands at 27 k-points) and 28 s (bands at 48 k-points) on 4 vCPUs (Intel Xeon).", "r²SCAN+SOC single point with band energies, 2 runs (4 atoms, 196 k-points): 9 s (bands at 126 k-points) and 13 s (bands at 236 k-points) on 16 vCPUs (AMD EPYC).", "BoltzTraP2, band interpolation and Boltzmann transport (4 atoms, 5 bands, 409 irreducible k-points): 17 s on 4 vCPUs (AMD EPYC).", "BoltzTraP2, band interpolation and search for valleys (4 atoms, 5 bands, 409 irreducible k-points): 15 s on 4 vCPUs (AMD EPYC).", "Together these used 14 vCPU-minutes."]}}